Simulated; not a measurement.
{"formula": "PtAu2Sn4", "space_group": "C2/m", "property": "optical response and colour of a metal", "method": {"name": "r²SCAN", "program": "dft", "known_error": "In our tests on 21 metals, its reflectance near 633 nm missed the measured one by 4 percentage points in the median, but by 19 to 28 in copper, TiN and AuAl₂, and in an earlier test by 38 in VN."}, "notes": ["The spectrum is that of independent particles, without local fields or spin–orbit coupling. The free electrons' damping isn't calculated, but taken as 0.1 eV. The transitions between bands are smeared by 0.1 eV, and their lifetimes, which would smooth peaks and dips, are left out.", "A reflectance is a flat surface's at normal incidence, and the colour is that of its mirror reflection in daylight. They and ε are means over polarisations. The film is free-standing and has that mean ε, and the sunlight is AM1.5G. The sphere is far smaller than the wavelength, and a value for a range is a mean over photon energy.", "r²SCAN puts the filled d bands of Au too high, so any transitions from them begin too low, in a true metal by some tenths of an eV.", "The lowest plasmon is taken as the first energy at which ε₁ rises through zero with an ε₂ under 2, or under 5 if that zero is sharp. The strongest peak of energy loss can lie far higher. Over 8 eV ε₁ often grazes zero, so the plasmon can be many eV wide, and another zero could have counted. Its energy hasn't been tested against measurement."], "structure": {"cell": {"a": 12.905, "b": 4.222, "c": 6.872, "beta": 120.25}, "sites": [["Pt", "2a", 0, 0, 0], ["Au", "4i", 0.2625, 0, 0.2793], ["Sn", "4i", 0.1034, 0, 0.4567], ["Sn", "4i", 0.3764, 0, 0.0316]], "relaxed_in": "r²SCAN", "starting_structure": "a calculated one from the Alexandria database"}, "values": {"unscreened_plasma_energy_of_free_electrons_eV": 5.9, "least_unscreened_plasma_energy_over_polarisations_eV": 4.4, "polarisation_of_plasmon_and_onset": "in the direction in which the crystal conducts best", "lowest_plasmon_eV": 13.95, "interband_onset_eV": null, "reflectance_percent": {"450 nm": 69, "550 nm": 67, "633 nm": 68, "650 nm": 68}, "permittivity_at_633_nm": {"ε1": -11, "ε2": 26}, "interband_ε2": {"0.5 eV": 61, "0.75 eV": 61, "1 eV": 45, "1.25 eV": 38, "1.5 eV": 31, "2 eV": 26, "3 eV": 12, "5 eV": 4.9}, "plasmonic_quality_−ε1/ε2_at_633_nm": 0.42, "colour_CIELAB": {"L*": 86, "a*": 1, "b*": -1, "C*": 2}, "sunlight_absorbed_by_an_opaque_piece_percent": 30, "daylight_through_a_10_nm_film_percent": 17, "width_of_hyperbolic_range_eV": 0.0, "absorption_of_a_small_sphere_in_water_um2_per_um3": {"400 to 700 nm": 12, "700 to 1350 nm": 3.4}, "mean_interband_ε2_from_800_to_2500_nm": 47}, "ground_state": {"method": "r²SCAN", "program": "dft", "energy_above_hull_meV_per_atom": 7, "magnetic_order": "none"}, "notes_on_the_results": {"notes": ["The free electrons' plasma energy is 5.90 eV (7.0 along b, 6.0 at 19° from c and 4.4 at 49° from a). The plasmon is given for light polarised in the direction in which the crystal conducts best. With the transitions between bands, the lowest plasmon lies at 13.95 eV, where that polarisation's ε₁ rises through zero and ε₂, with the free electrons' part, is 1.0.", "For light polarised in the direction in which the crystal conducts best, the ε₂ of the transitions between bands is already over 1 at 0.3 eV, the lowest energy that is looked at, so no onset is given. A clear window, in which it stays under 1 just above the plasmon, is looked for only where the plasmon lies under 5 eV.", "At 633 nm, by axis, ε is −19 + 25i at 23° from c, −13 + 23i along b and −1.3 + 31i at 54° from a. Depending on the polarisation, the reflectance runs from 62 to 72%, a contrast of 10 points.", "The absorption of a small sphere of it in water has no strong, clear peak between 0.5 and 5 eV, but rises to 105 μm² per μm³ by 5 eV. The sphere's plasmon needs ε₁ near −3.5 and a small ε₂.", "From 0.91 eV to 1.83 eV, ε₁ is negative for one polarisation and positive for another. But to count as hyperbolic it has to be larger in size than ε₂ in both, and no such range is 0.05 eV wide. Within that stretch it comes nearest at 1.48 eV, where ε is −30 + 37i at 11° from c and 3.0 + 34i at 41° from a."]}, "run_times": {"this_property": ["r²SCAN single point with independent-particle optics (7 atoms, 384 k-points, 51 empty bands): 47 min on 4 vCPUs (AMD EPYC)."]}}